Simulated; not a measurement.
{"formula": "Mg3Au2In", "space_group": "P4/mmm", "property": "orbital make-up of the electronic states", "method": {"name": "r²SCAN, with Löwdin's projections of the states", "program": "our DFT code", "known_error": "In our tests on 61 crystals, our DFT code and VASP agreed within 0.05 eV on a centre and 1 point on a share nine times in ten, but another choice of orbitals often changes a share by 10 to 60% of itself, and typically moves a centre by 0.1 eV, or by 0.3 for an early metal's d and 0.7 for a metal's p."}, "notes": ["Our DFT code projects the states on free atoms' orbitals, made orthogonal by Löwdin's method, and our own script averages over energy, so counts and shares are approximate.", "A shell's centre is the mean energy of the middle 80% of its filled states, over all its element's atoms, and its marks are the means around their 10% and 90% points. Its count includes its share of the bonds, so a formally empty shell has one too.", "Energies are from the Fermi level, and states are counted down to −12 eV, or −17 for In 5s and In 5p. A shell may have gaps between its marks, so its centre is a mean and needn't be a level. Weight in a distant band can pull a mark far out, and the centre too.", "Densities of states are of both spins, and are converged to about 5%, except beside narrow peaks and in dips. Those at the Fermi level are averaged over about 0.1 eV, so beside a steep edge they take in its tail.", "These states are calculated without spin–orbit coupling, which would split Au 5d and In 5p."], "caution": "Some of these results are doubtful; see the notes after them.", "structure": {"cell": {"a": 3.276, "c": 10.768}, "sites": [["Mg", "1a", 0, 0, 0], ["Mg", "2g", 0, 0, 0.2994], ["Au", "2h", 0.5, 0.5, 0.1519], ["In", "1d", 0.5, 0.5, 0.5]], "relaxed_in": "r²SCAN", "starting_structure": "a calculated one from the Alexandria database"}, "values": {"filled_shells": {"Au 5d": {"electrons_per_atom": 9.8, "centre_eV": -5.15, "lower_mark_eV": -6.1, "upper_mark_eV": -4.1}, "In 5s": {"electrons_per_atom": 1.5, "centre_eV": -5.4, "lower_mark_eV": -8.4, "upper_mark_eV": -1.5}, "In 5p": {"electrons_per_atom": 2.8, "centre_eV": -2.96, "lower_mark_eV": -6.8, "upper_mark_eV": -0.6}}, "states_at_the_fermi_level_per_eV_per_atom": 0.3, "mean_states_per_eV_per_atom_in_ranges_from_the_fermi_level": {"−1.5 to 0 eV": 0.3, "−0.3 to 0 eV": 0.32, "0 to 0.3 eV": 0.29, "0 to 1.5 eV": 0.3}, "shares_at_the_fermi_level_percent": {"In 5p": 27, "In 5s": 7, "Au 5d": 5, "the rest": 61}, "states_at_the_fermi_level_per_eV_per_atom_of_its_element": {"Au 5d": 0.045, "In 5s": 0.13, "In 5p": 0.48}}, "ground_state": {"method": "r²SCAN", "program": "our DFT code", "energy_above_hull_meV_per_atom": 29, "magnetic_order": "none"}, "notes_on_the_results": {"notes": ["Within 1.5 eV of the Fermi level the density of states, per eV and atom and averaged over about 0.1 eV, is highest (0.36) at the upper end of that range. Within 1.5 eV of the Fermi level it is lowest (0.28) at +0.25 eV.", "The rest of the states lies in shells that aren't named, such as most elements' outer s, or in no orbital, as between the atoms. At the Fermi level it is so large that the named shells are a poor description. Most metals' empty p shells aren't projected on, so their neighbours' counts and shares take in part of that weight."]}, "run_times": {"this_property": ["Our DFT code, r²SCAN single point with density of states (6 atoms, 484 k-points, 2,400-point k-mesh for the density of states): 32 s on 4 vCPUs (AMD EPYC)."]}}